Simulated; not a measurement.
{"formula": "Ta3W", "space_group": "Fm-3m", "property": "vacancy", "of": {"defect": "W vacancy", "charge": 0}, "method": {"name": "r²SCAN supercell, relaxed in a fixed cell", "program": "dft", "known_error": "In 25 pure metals the vacancy's energy was 0.3 eV from the measured one on average and up to 1.1 eV off; no alloy or metallic compound was checked, and of magnetic compounds only two oxides, whose O vacancies were 0.3 and 0.9 eV too high."}, "notes": ["It is in a supercell of 64 atoms that repeats every 11.3 Å.", "In the compound the chemical potential of W is at most its element's, and wherever it is lower, the vacancy costs less by as much.", "The values leave out spin–orbit coupling."], "caution": "The crystal's structure or ground state is in some doubt; see the notes after the results.", "values": {"formation_energy_with_its_atom_put_in_its_element_eV": 4.01, "the_same_with_no_atom_moved_eV": 4.13, "element_as": "bcc W (space group Im-3m)", "change_of_net_moment_muB": 0.0}, "structure": {"cell": {"a": 6.526}, "sites": [["Ta", "4a", 0, 0, 0], ["Ta", "8c", 0.25, 0.25, 0.25], ["W", "4b", 0.5, 0.5, 0.5]], "relaxed_in": "r²SCAN", "starting_structure": "an ordered model of a disordered alloy, made by putting other elements into a structure from the Materials Project or the Crystallography Open Database and relaxing it with the learned potential PET-OMat"}, "ground_state": {"method": "r²SCAN", "program": "dft", "energy_above_hull_meV_per_atom": 24, "magnetic_order": "none"}, "notes_on_the_results": {"notes": ["Relaxing moves the nearest atoms: 14 Ta by between 0.07 Å inwards and 0.05 Å outwards.", "The final run's finer k-points lowered the vacancy's energy by 0.16 eV, which is included. A learned potential (PET-OMat) gave DFT its first guess, and found no other low minimum by pushing the atoms around this vacancy.", "The remaining notes are on the crystal's structure and ground state.", "The crystal lies 24 meV per atom above another structure of this formula, one from Alexandria in space group Immm."]}, "run_times": {"this_property": ["The learned potential PET-OMat, relaxations of a supercell with a vacancy (63 atoms, 1 defect position): 22 s on 16 vCPUs (AMD EPYC).", "r²SCAN relaxation in a fixed cell, 2 runs (3×3×3 k-mesh, 4 steps): 21 s (64 atoms) and 28 s (63 atoms) on 16 vCPUs (AMD EPYC).", "r²SCAN single point, 4 runs (63 atoms): from 17 s (3×3×3 k-mesh) to 44 s (3×3×3 k-mesh, spin-polarised) on 16 vCPUs (AMD EPYC), summing to 2.2 min.", "r²SCAN single point, 2 runs (4 atoms): 4 s (2,000 k-points) and 4 s (432 k-points) on 4 vCPUs (AMD EPYC).", "Together these used 54 vCPU-minutes.", "Its runs, timed or not, include those on the perfect crystal, but not any shared ones behind its element's energy."]}}